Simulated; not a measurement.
{"formula": "Zr4FeSi", "space_group": "P4/mcc", "property": "Bader charges", "method": {"name": "r²SCAN, with Bader's analysis of the density", "program": "our DFT code", "known_error": "In our tests on over 100 crystals, our DFT code's and VASP's mean charges of an element differed by 0.01 e in the median, and by about 0.3 e at most, in perchlorates, where our DFT code's match a calculation with all the electrons."}, "notes": ["A Bader charge is not an oxidation state: in a salt it's usually smaller, and in an alloy it also counts how the atoms share the space.", "Our own script averages the atoms' charges, and gives any maximum of the density on a bond between two like atoms of a non-metal or metalloid to those atoms.", "Electrons between the atoms, as in an electride, count as an atom's unless the density has a maximum there.", "The remaining notes are on the crystal's structure and ground state.", "r²SCAN puts the magnetic metals Cr, Fe and Co too low in energy beside many of their compounds, so one that has been made can seem unstable, most of all where that element is among its competing phases.", "r²SCAN can give a metal moments that are too large, or that the real one lacks, and can choose the wrong order."], "values": {"mean_charges_e": {"Zr": 0.79, "Fe": -1.49, "Si": -1.66}, "mean_basin_volumes_Å3": {"Zr": 18.5, "Fe": 20.0, "Si": 21.8}}, "structure": {"cell": {"a": 6.635, "c": 5.268}, "sites": [["Zr", "8m", 0.1588, 0.3376, 0], ["Fe", "2a", 0, 0, 0.25], ["Si", "2c", 0.5, 0.5, 0.25]], "relaxed_in": "r²SCAN", "starting_structure": "a calculated one from the Alexandria database"}, "ground_state": {"method": "r²SCAN", "program": "our DFT code", "energy_above_hull_meV_per_atom": 78, "magnetic_order": "ferromagnetic"}, "run_times": {"this_property": ["Our DFT code, r²SCAN single point with Bader charges (12 atoms, 384 k-points, spin-polarised): 41 s on 16 vCPUs (AMD EPYC)."]}}